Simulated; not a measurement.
{"formula": "C8H12BClN4Se2Zn", "space_group": "P-1", "property": "orbital make-up of the electronic states", "method": {"name": "r²SCAN+rVV10, with Löwdin's projections of the states", "program": "our DFT code", "known_error": "In our tests on 61 crystals, our DFT code and VASP agreed within 0.05 eV on a centre and 1 point on a share nine times in ten, but another choice of orbitals often changes a share by 10 to 60% of itself, and typically moves a centre by 0.1 eV, or by 0.3 for an early metal's d and 0.7 for a metal's p."}, "notes": ["Our DFT code projects the states on free atoms' orbitals, made orthogonal by Löwdin's method, and our own script averages over energy, so counts and shares are approximate.", "A shell's centre is the mean energy of the middle 80% of its filled states, over all its element's atoms, and its marks are the means around their 10% and 90% points. Its count includes its share of the bonds, so a formally empty shell has one too.", "In our tests against measurement (in arXiv:1505.05245 and arXiv:2007.11150), r²SCAN put the d states of Zn and Cd 1.6 to 3.2 eV too high.", "Energies are from the valence-band top, and states are counted down to −12 eV, or −17 for Zn 3d. A shell may have gaps between its marks, so its centre is a mean and needn't be a level. Weight in a distant band can pull a mark far out, and the centre too.", "The shares of the highest filled and the lowest empty state are means over any states that are degenerate with them. Those within 0.3 eV can differ, since a flatter band nearby can outweigh that state.", "The rest of the states lies in shells that aren't named, such as most elements' outer s, or in no orbital, as between the atoms. Most metals' empty p shells aren't projected on, so their neighbours' counts and shares take in part of that weight.", "These states are calculated without spin–orbit coupling, which would split Se 4p.", "The remaining notes are on the crystal's structure and ground state.", "In a crystal of molecules, the gap in r²SCAN+rVV10 was typically 35 to 45% narrower than by G₀W₀ in our tests."], "caution": "Some of these results are doubtful; see the notes after them.", "structure": {"cell": {"a": 7.394, "b": 8.295, "c": 11.631, "alpha": 71.59, "beta": 78.37, "gamma": 71.43}, "sites": [["Zn", "2i", 0.0967, 0.0759, 0.3295], ["B", "2i", 0.4837, 0.0779, 0.7467], ["C", "2i", 0.2182, 0.717, -0.0078], ["C", "2i", 0.3009, 0.3622, 0.6016], ["C", "2i", 0.3013, 0.4385, 0.4798], ["C", "2i", 0.3241, 0.8177, 0.1416], ["C", "2i", 0.3692, 0.2162, 0.9284], ["C", "2i", 0.4483, 0.7985, 0.4891], ["C", "2i", 0.448, 0.2709, 0.9999], ["C", "2i", 0.4879, 0.6323, 0.7059], ["N", "2i", 0.3606, 0.751, 0.0445], ["N", "2i", 0.4573, 0.2153, 0.6206], ["N", "2i", 0.4585, 0.3367, 0.4244], ["N", "2i", 0.4889, 0.8383, 0.1594], ["H", "2i", 0.1401, 0.6338, 0.0628], ["H", "2i", 0.1186, 0.8413, 0.9497], ["H", "2i", 0.2005, 0.4002, 0.6759], ["H", "2i", 0.2061, 0.5543, 0.4272], ["H", "2i", 0.2247, 0.2098, 0.9326], ["H", "2i", 0.2915, 0.6481, -0.0766], ["H", "2i", 0.3418, 0.0262, 0.7833], ["H", "2i", 0.449, 0.7575, 0.7291], ["H", "2i", 0.3858, 0.3186, 0.0791], ["H", "2i", 0.3774, 0.0461, 0.2627], ["H", "2i", 0.3877, 0.4571, 0.249], ["H", "2i", 0.3661, 0.5758, 0.7341], ["Se", "2i", 0.0813, 0.8628, 0.2305], ["Se", "2i", 0.2335, 0.9791, 0.5226], ["Cl", "2i", 0.0362, 0.3592, 0.2234]], "relaxed_in": "r²SCAN+rVV10", "starting_structure": "a measured one from the Crystallography Open Database"}, "values": {"filled_shells": {"Zn 3d": {"electrons_per_atom": 10.0, "centre_eV": -6.32, "lower_mark_eV": -6.5, "upper_mark_eV": -5.6}, "B 2p": {"electrons_per_atom": 2.1, "centre_eV": -4.44, "lower_mark_eV": -8.0, "upper_mark_eV": -2.0}, "C 2p": {"electrons_per_atom": 2.7, "centre_eV": -5.81, "lower_mark_eV": -9.8, "upper_mark_eV": -1.7}, "N 2p": {"electrons_per_atom": 3.3, "centre_eV": -6.5, "lower_mark_eV": -11.1, "upper_mark_eV": -2.3}, "H 1s": {"electrons_per_atom": 0.7, "centre_eV": -6.1, "lower_mark_eV": -9.9, "upper_mark_eV": -2.9}, "Se 4p": {"electrons_per_atom": 4.4, "centre_eV": -2.31, "lower_mark_eV": -5.8, "upper_mark_eV": -0.3}, "Cl 3p": {"electrons_per_atom": 5.7, "centre_eV": -2.36, "lower_mark_eV": -4.3, "upper_mark_eV": -1.7}}, "shares_within_0.3_eV_of_the_valence_band_top_percent": {"Se 4p": 57, "C 2p": 27, "N 2p": 11, "Cl 3p": 1, "H 1s": 1, "Zn 3d": 1, "the rest": 2}, "shares_within_0.3_eV_of_the_conduction_band_bottom_percent": {"C 2p": 39, "N 2p": 25, "Se 4p": 7, "H 1s": 5, "B 2p": 1, "Cl 3p": 1, "the rest": 22}, "shares_of_the_highest_filled_state_percent": {"Se 4p": 51, "C 2p": 31, "N 2p": 15, "H 1s": 1, "Cl 3p": 1, "Zn 3d": 1, "the rest": 1}, "shares_of_the_lowest_empty_state_percent": {"C 2p": 35, "N 2p": 24, "H 1s": 6, "Se 4p": 2, "Cl 3p": 2, "the rest": 30}}, "ground_state": {"method": "r²SCAN+rVV10", "program": "our DFT code", "energy_above_hull_meV_per_atom": 253, "magnetic_order": "none"}, "notes_on_the_results": {"notes": ["What a shell has below the lowest energy that is counted, as in the 2s bands of N, O and F, is left out, so its count can be short. That limit may run through a band here, so the marks and centres of N 2p may depend on it.", "The remaining notes are on the crystal's structure and ground state.", "Its volume ends 6% smaller than in the measured structure from which it began. The calculation leaves out thermal and zero-point expansion."]}, "run_times": {"this_property": ["Our DFT code, r²SCAN+rVV10 single point with density of states (58 atoms, 48 k-points, 320-point k-mesh for the density of states): 4.0 min on 16 vCPUs (Intel Xeon)."]}}